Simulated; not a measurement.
{"title": "CF₄ breaking its C–F bond, on bare Ge(100), with buckled dimers (p(2×2))", "sort": "an etchant's dissociation", "process": "chemical etching, by neutral molecules or atoms in a vacuum, with no ions, light or solvent", "equation": "the surface + CF₄(g) → CF₃ (on 1 Ge) + F (on 1 Ge)", "notation": "A star marks an atom that is bound to the rest of the solid, a dot a dangling bond, and (g) one molecule or atom in the gas.", "surface": "bare Ge(100), with buckled dimers (p(2×2)).", "molecules": ["CF₄, carbon tetrafluoride"], "series": [{"series": "A molecule breaks one of its bonds on a bare surface (the surface: bare Ge(100), with buckled dimers (p(2×2)))", "what_changes": "the etchant", "here": "CF₄"}, {"series": "A molecule breaks one of its bonds on a bare surface (the etchant: CF₄)", "what_changes": "the surface and its site", "here": "bare Ge(100), with buckled dimers (p(2×2))"}], "method": {"slab": "The slab was cut from the bulk crystal, with 7 atomic layers and an H-capped back. The lowest 2 layers and their H are held. For this record DFT relaxed all but the 32 held atoms of the slab's 72 (Ge₅₆H₁₆), in a periodic cell of 11.31 by 11.31 Å at 90° (1.28 nm²) that is 27.5 Å high.", "dft": "Plane-wave PAW DFT, with a cutoff of 570 eV (around which the plane waves fade out), a 2×2 mesh of k-points shifted from Γ by 0.5 and 0.5 of a step, Gaussian smearing of 0.01 eV and a dipole correction. Each gas is one molecule in a box, at the same cutoff. Structures were converged on r²SCAN+rVV10's own forces, to 0.03 eV/Å unless a doubt says otherwise, by our optimiser, in which a learned potential only chooses the next point. Each energy is then a single point with a search for lower electronic states, magnetic ones included. The values in HSE06-D3(BJ), rev-vdW-DF2 and RPBE are such single points on r²SCAN+rVV10's structures, and not those methods' own minima or saddles. RPBE has no dispersion term, so can put a state that dispersion binds, as it does a large adsorbed molecule, far too high.", "search": "Paths were searched with the potential PET-MAD (PET-MAD-S 1.6, learned from r²SCAN without spin), with D3(BJ) added. From 8 choices of reacting atoms it relaxed 112 poses with the bonds half made, tried to climb from 20 of them to saddles, and drove the bonds from 10 other starts, and found 17 paths, repeats included. The choices were of these sorts: with only F drawn to Ge; with F drawn to Ge and C to Ge. 2 of the lowest paths were then tried in DFT. The record gives one that runs downhill from the gas if there is one, and otherwise the lowest, preferring those without side reactions. Each saddle has a negative curvature in DFT, and was followed down on both sides. A lower path, or another reaction altogether, may exist. Any barrier between the gas and the path's start wasn't searched for in DFT. Beside those counts, a second search from 40 new starts, with another learned potential, offered DFT two further paths. The path that is given came from it. The lowest product was sought from poses of the whole gas, and then by 426 relaxations in another learned potential, with the fragments set down at random sites or as in like cases' products. DFT relaxed 4 of the forms that those searches gave. The times that are listed leave out those searches' runs on the potentials.", "zero_point_terms": "They are harmonic, from the vibrations of 10 atoms at and around the reacting bonds, with all the others held.", "warnings": "The optimiser's points go through the program's interface for dynamics, which can warn of a trajectory's energy whenever the search jumps to an unrelated structure. A real change of electronic state at a given structure shows against its single point, and is then listed as a doubt."}, "known_errors": ["This sort of step hasn't been checked against measurements. Where 17 saddles from the same search were set against experiments, mostly for small molecules on silicon and metals, r²SCAN+rVV10's energy from the gas was off by 0.38 eV on average (70% of their mean size), and too low in 16.", "In a random 44 steps with a whole barrier, a harder search from another seed moved that by a mean 0.04 eV (3%), and lowered no highest saddle by over 0.05 eV, but in two it found only a barrier 0.3 or 0.5 eV (5 or 48%) higher. Of eight with a partial or stray path, it lowered one by 1.05 eV (75% of those barriers' mean). Of 11 with no barrier, it gave a saddle in one. ", "Energies are electronic ones, extrapolated to no smearing, with no zero-point, thermal or entropy terms and no spin–orbit coupling. They hold for this slab and coverage, and the slab's size wasn't varied for this case.", "The usual search tries only some starts, at nearby pairs of sites, so for a dissociation it can miss a much easier route, such as an attack from another side or by a farther atom."], "doubts": ["The p(2×2) buckling stands in for the real face's closely related c(4×2)."], "reacting_bonds": {"mechanism_searched": "One C–F bond parts. The halves were drawn towards open atoms of the surface, but are free to end anywhere, or to part further.", "site_and_mechanism": "with only F drawn to Ge", "bonds_to_break": ["F74–C73"], "pairs_that_the_search_drew_together": ["Ge49–F74"]}, "outcome": "One saddle was found on the path. The lowest product found with no other bond of the gas parted is another form of CF₃ (on 1 Ge) + F (on 1 Ge).", "values": [{"quantity": "barrier", "definition": "The energy of the saddle less that of the path's start.", "eV": {"r²SCAN+rVV10": 1.59, "HSE06-D3(BJ)": 2.06, "rev-vdW-DF2": 1.41, "RPBE": 1.4}, "agreement": "The slab's 3 methods with dispersion span 0.65 eV, or 41% of r²SCAN+rVV10's value.", "zero_point_term_to_add_eV": {"r²SCAN+rVV10": -0.08}}, {"quantity": "saddle's energy from the gas", "definition": "The energy of the saddle less that of the reactants apart. It's negative where the saddle lies below the gas's level.", "eV": {"r²SCAN+rVV10": 1.37, "HSE06-D3(BJ)": 1.9, "rev-vdW-DF2": 1.26, "RPBE": 1.58}, "agreement": "The slab's 3 methods with dispersion agree on the sign, and span 0.64 eV, or 47% of r²SCAN+rVV10's value. RPBE, without dispersion, has the same sign as r²SCAN+rVV10.", "zero_point_term_to_add_eV": {"r²SCAN+rVV10": -0.07}}, {"quantity": "reverse barrier", "definition": "The energy of the saddle less that of the path's end.", "eV": {"r²SCAN+rVV10": 2.82, "HSE06-D3(BJ)": 3.13, "rev-vdW-DF2": 2.49, "RPBE": 2.46}, "agreement": "The slab's 3 methods with dispersion span 0.64 eV, or 23% of r²SCAN+rVV10's value.", "zero_point_term_to_add_eV": {"r²SCAN+rVV10": -0.04}}, {"quantity": "largest rise", "definition": "Each method's own largest rise from one state to a later one, between the reactants and the products, among the states that it calculated. In r²SCAN+rVV10 it's from the path's start to the saddle.", "eV": {"r²SCAN+rVV10": 1.59, "HSE06-D3(BJ)": 2.06, "rev-vdW-DF2": 1.41, "RPBE": 1.58}, "agreement": "The slab's 3 methods with dispersion span 0.65 eV, or 41% of r²SCAN+rVV10's value.", "zero_point_term_to_add_eV": {"r²SCAN+rVV10": -0.08}}, {"quantity": "adsorption energy", "definition": "The energy of the path's start less that of the reactants apart. It's negative where the gas binds, before it reacts. Only places near the reacting sites were searched.", "eV": {"r²SCAN+rVV10": -0.22, "HSE06-D3(BJ)": -0.16, "rev-vdW-DF2": -0.15, "RPBE": 0.19}, "agreement": "The slab's 3 methods with dispersion agree on the sign, and span 0.07 eV, or 32% of r²SCAN+rVV10's value. RPBE, without dispersion, has the opposite sign to r²SCAN+rVV10.", "zero_point_term_to_add_eV": {"r²SCAN+rVV10": 0.01}}, {"quantity": "reaction energy", "definition": "The energy of the path's end less that of the reactants apart. It's negative where the step releases energy. The product is the minimum in which this path ends, and may not be the lowest.", "eV": {"r²SCAN+rVV10": -1.44, "HSE06-D3(BJ)": -1.24, "rev-vdW-DF2": -1.23, "RPBE": -0.87}, "agreement": "The slab's 3 methods with dispersion agree on the sign, and span 0.21 eV, or 15% of r²SCAN+rVV10's value. RPBE, without dispersion, has the same sign as r²SCAN+rVV10.", "zero_point_term_to_add_eV": {"r²SCAN+rVV10": -0.03}}, {"quantity": "reaction energy to the lowest product found", "definition": "The energy of the same bond's splitting, to the lowest product of a separate search over sites and conformers, which a learned potential proposed and DFT relaxed. No path to that product was calculated. This case's series take this value. In it C73 is bonded to F75, F77, F76 and Ge52; F74 is bonded to Ge49.", "eV": {"r²SCAN+rVV10": -1.63, "HSE06-D3(BJ)": -1.45, "rev-vdW-DF2": -1.39, "RPBE": -1.04}, "agreement": "The slab's 3 methods with dispersion agree on the sign, and span 0.24 eV, or 15% of r²SCAN+rVV10's value. RPBE, without dispersion, has the same sign as r²SCAN+rVV10."}], "rate_constants": {"about": "log₁₀ of rates in s⁻¹ over one saddle at one site, by harmonic transition-state theory. Each takes its method's energies, and r²SCAN+rVV10's quantum vibrations of the atoms that the zero-point terms cover, with those under 50 cm⁻¹ raised to that. The spread is that of the methods with dispersion. It isn't the whole error, since tunnelling, other paths, anharmonic motion and the other atoms' entropy are left out. None is given where a barrier is too low for the theory, or from a molecule that the method binds by under 3kT. They haven't been checked against measurements, and aren't rates of growth or etching.", "tables": [{"of": "From the gas over the saddle. It's for a free site and an ideal gas at 1 Torr, and holds while adsorbed molecules mostly desorb again. None is given where they would mostly fill the site.", "rates": [{"celsius": 25, "log10_per_second": {"r²SCAN+rVV10": -19.8, "HSE06-D3(BJ)": -28.6, "rev-vdW-DF2": -17.9, "RPBE": -23.3}, "spread_in_decades": 10.7}, {"celsius": 250, "log10_per_second": {"r²SCAN+rVV10": -9.6, "HSE06-D3(BJ)": -14.7, "rev-vdW-DF2": -8.6, "RPBE": -11.7}, "spread_in_decades": 6.1}, {"celsius": 600, "log10_per_second": {"r²SCAN+rVV10": -4.0, "HSE06-D3(BJ)": -7.0, "rev-vdW-DF2": -3.4, "RPBE": -5.2}, "spread_in_decades": 3.6}]}, {"of": "From the path's start over the saddle. The molecule can desorb instead, so this doesn't rank gases by how readily they react.", "rates": [{"celsius": 25, "log10_per_second": {"r²SCAN+rVV10": -13.1, "HSE06-D3(BJ)": -20.9, "rev-vdW-DF2": -9.9, "RPBE": null}, "spread_in_decades": 11.0}, {"celsius": 250, "log10_per_second": {"r²SCAN+rVV10": -1.8, "HSE06-D3(BJ)": -6.3, "rev-vdW-DF2": 0.0, "RPBE": null}, "spread_in_decades": 6.3}]}, {"of": "Backwards from the path's end over the saddle.", "rates": [{"celsius": 25, "log10_per_second": {"r²SCAN+rVV10": -33.5, "HSE06-D3(BJ)": -38.8, "rev-vdW-DF2": -28.0, "RPBE": -27.4}, "spread_in_decades": 10.8}, {"celsius": 250, "log10_per_second": {"r²SCAN+rVV10": -13.0, "HSE06-D3(BJ)": -16.1, "rev-vdW-DF2": -9.9, "RPBE": -9.5}, "spread_in_decades": 6.2}, {"celsius": 600, "log10_per_second": {"r²SCAN+rVV10": -2.1, "HSE06-D3(BJ)": -3.9, "rev-vdW-DF2": -0.3, "RPBE": 0.0}, "spread_in_decades": 3.6}]}]}, "states": {"about": "All of these are r²SCAN+rVV10's, unless a key names another method. An atom's number is its place in the cell, and a bonded neighbour is any atom within about 1.3 times the sum of the covalent radii, which at a saddle can be a mere contact. Energies count from the surface before the step, with any arriving gas far away. An imaginary wavenumber is from DFT's curvature along a direction that the optimiser's model gave, so its size is a lower limit. Stiff vibrations are the harmonic ones above 1300 cm⁻¹, of the atoms around the reacting bonds alone. Bader's charges are left out where their basins were doubtful, and on a slab with covalent bonds between like atoms, where their signs can mislead. Löwdin's are on another scale, and are too positive by the electrons that their orbitals miss, as their mean shows. Atoms' moments are Hirshfeld's. A slab's gap and edges are those of the whole thin slab at its k-points, surface states and underside included, so they aren't the material's own. Those points omit Γ, so they can overstate even the slab's gap, and serve only to compare states. Where a molecule has no bound empty level, its LUMO is a state of its box. The dipole is the whole cell's, and is positive where its positive end is on top.", "in_order": [{"state": "the surface before the step", "is": "a minimum", "bonded_neighbours_Å": {"Ge49": "Ge42 2.44, Ge41 2.44, Ge52 2.53"}, "loewdin_charges_e": {"Ge49": 0.2, "mean of all atoms": 0.03}, "gap_eV": {"r²SCAN+rVV10": 0.42, "HSE06-D3(BJ)": 0.76}, "band_edges_from_the_vacuum_eV": {"r²SCAN+rVV10": {"highest_filled": -5.0, "lowest_empty": -4.58}, "HSE06-D3(BJ)": {"highest_filled": -5.1, "lowest_empty": -4.34}}, "dipole_e_Å": -0.15}, {"state": "the arriving gas", "is": "a molecule of CF₄", "lengths_Å": {"F74–C73": 1.32}, "bonded_neighbours_Å": {"C73": "F75 1.32, F74 1.32, F77 1.32, F76 1.32", "F74": "C73 1.32"}, "loewdin_charges_e": {"C73": 1.2, "F74": -0.23, "mean of all atoms": 0.06}, "homo_lumo_gap_eV": {"r²SCAN+rVV10": 10.81, "HSE06-D3(BJ)": 11.9}}, {"state": "the path's start", "is": "a minimum", "energy_eV": -0.22, "lengths_Å": {"F74–C73": 1.33, "Ge49–F74": 3.38}, "bonded_neighbours_Å": {"Ge49": "Ge41 2.44, Ge42 2.44, Ge52 2.53", "C73": "F76 1.32, F77 1.32, F75 1.33, F74 1.33", "F74": "C73 1.33"}, "loewdin_charges_e": {"Ge49": 0.2, "C73": 1.18, "F74": -0.22, "mean of all atoms": 0.03}, "gap_eV": {"r²SCAN+rVV10": 0.42, "HSE06-D3(BJ)": 0.77}, "dipole_e_Å": -0.1}, {"state": "the saddle", "is": "a saddle", "energy_eV": 1.37, "lengths_Å": {"F74–C73": 1.97, "Ge49–F74": 1.89}, "imaginary_wavenumber_per_cm": 386, "stiff_vibrations_per_cm": [1334, 1345], "bonded_neighbours_Å": {"Ge49": "F74 1.89, Ge42 2.49, Ge41 2.49, Ge52 2.58", "C73": "F76 1.29, F75 1.30, F77 1.30", "F74": "Ge49 1.89"}, "loewdin_charges_e": {"Ge49": 0.43, "C73": 1.01, "F74": -0.43, "mean of all atoms": 0.03}, "moments_muB": {"C73": 0.31}, "gap_eV": {"r²SCAN+rVV10": 0.01, "HSE06-D3(BJ)": 0.03}, "dipole_e_Å": -0.01}, {"state": "the path's end", "is": "a minimum", "energy_eV": -1.44, "lengths_Å": {"F74–C73": 4.17, "Ge49–F74": 1.76}, "bonded_neighbours_Å": {"Ge49": "F74 1.76, Ge41 2.47, Ge42 2.47, Ge52 2.58", "C73": "F76 1.34, F77 1.35, F75 1.35, Ge56 2.02", "F74": "Ge49 1.76"}, "loewdin_charges_e": {"Ge49": 0.56, "C73": 0.73, "F74": -0.49, "mean of all atoms": 0.03}, "gap_eV": {"r²SCAN+rVV10": 0.48, "HSE06-D3(BJ)": 0.83}, "dipole_e_Å": -0.57, "other_bonds_since_the_reactants": "Ge56–C73 formed"}]}, "structures": {"about": "Positions in Å of the reacting groups and the atoms that hold them, with the vacuum along +z. The minima and saddles are r²SCAN+rVV10's. The slab is periodic in its plane, so two bonded atoms may be printed a cell apart.", "the path's start": "Ge41 4.20 4.08 14.06; Ge42 7.22 7.08 14.05; Ge49 6.35 4.94 14.83; Ge52 8.05 3.26 15.66; Ge56 3.26 2.37 15.67; C73 4.30 6.21 17.73; F74 4.98 7.10 17.02; F75 5.06 5.14 17.92; F76 3.97 6.73 18.90; F77 3.21 5.86 17.07", "the saddle": "Ge41 4.26 4.11 14.05; Ge42 7.22 7.09 14.05; Ge49 6.30 5.04 15.12; Ge52 8.05 3.25 15.73; Ge56 3.29 2.40 15.66; C73 4.10 5.76 17.89; F74 5.75 5.66 16.82; F75 4.13 4.71 18.66; F76 4.25 6.88 18.53; F77 3.12 5.76 17.05", "the path's end": "Ge41 4.32 4.24 14.02; Ge42 7.20 7.04 14.08; Ge49 6.30 5.06 15.26; Ge52 8.07 3.25 15.74; Ge56 3.34 2.29 15.12; C73 2.94 2.52 17.08; F74 5.72 5.62 16.83; F75 2.51 1.36 17.64; F76 4.02 2.92 17.78; F77 1.97 3.44 17.29"}, "run_times": ["search for the step's paths with the learned potential PET-MAD and D3(BJ) (77 atoms): 2,810 s on 16 vCPUs (AMD EPYC).", "starts for a second search with the learned potential PET-MAD and D3(BJ) (77 atoms): 150 s on 8 vCPUs (Intel Xeon).", "searches for saddles and their ends with a learned potential, and not DFT (77 atoms): 68 s on one shared H100.", "single points on a second search's paths with the learned potential PET-MAD and D3(BJ) (77 atoms): 55 s on 4 vCPUs (AMD EPYC).", "r²SCAN+rVV10 relaxation, with the learned potential PET-MAD choosing the steps, 9 runs (72 to 77 atoms): 69 to 638 s each on 16 vCPUs (AMD EPYC, AMD EPYC 9755, Intel Xeon, Intel Xeon 6975P-C).", "r²SCAN+rVV10 single point, with a search for lower electronic states, 15 runs (72 to 77 atoms): 176 to 1,100 s each on 16 vCPUs (AMD EPYC, AMD EPYC 9755, Intel Xeon, Intel Xeon 6975P-C).", "r²SCAN+rVV10 relaxation of a molecule in the DFT code, with the learned potential PET-MAD choosing the steps (5 atoms): 15 s on 8 vCPUs (AMD EPYC).", "r²SCAN+rVV10 single point of a molecule in the DFT code, with a search for lower electronic states (5 atoms): 16 s on 8 vCPUs (AMD EPYC).", "r²SCAN+rVV10 search for saddles and their ends in the DFT code, with the learned potential PET-MAD choosing the steps, 2 runs (77 atoms): 2,272 to 7,430 s each on 16 vCPUs (AMD EPYC).", "rev-vdW-DF2 single point, with a search for lower electronic states, 2 runs (72 to 77 atoms): 149 to 214 s each on 16 vCPUs (Intel Xeon, Intel Xeon 6975P-C).", "RPBE single point, with a search for lower electronic states, 2 runs (72 to 77 atoms): 149 to 202 s each on 16 vCPUs (Intel Xeon, Intel Xeon 6975P-C).", "HSE06-D3(BJ) single point, with a search for lower electronic states (77 atoms): 32 s on one H100.", "rev-vdW-DF2 single point of a molecule in the DFT code, with a search for lower electronic states (5 atoms): 10 s on 8 vCPUs (AMD EPYC).", "RPBE single point of a molecule in the DFT code, with a search for lower electronic states (5 atoms): 5 s on 8 vCPUs (AMD EPYC).", "HSE06-D3(BJ) single point of a molecule in the DFT code, with a search for lower electronic states (5 atoms): 13 s on 8 vCPUs (AMD EPYC).", "HSE06-D3(BJ) single point, with a search for lower electronic states (72 atoms): 19 s on one H200.", "rev-vdW-DF2 single points on 3 structures in the DFT code, with a search for lower electronic states (77 atoms): 1,617 s on 16 vCPUs (Intel Xeon).", "RPBE single points on 3 structures in the DFT code, with a search for lower electronic states (77 atoms): 519 s on 16 vCPUs (AMD EPYC).", "HSE06-D3(BJ) single points on 3 structures in the DFT code, with a search for lower electronic states (77 atoms): 1,423 s on 32 vCPUs (AMD EPYC).", "r²SCAN+rVV10 force constants by finite differences in the DFT code, 4 runs (72 to 77 atoms): 729 to 12,667 s each on 16 vCPUs (AMD EPYC 9755, Intel Xeon 6975P-C).", "r²SCAN+rVV10 force constants by finite differences in the DFT code (5 atoms): 65 s on 8 vCPUs (AMD EPYC)."]}